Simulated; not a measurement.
{"formula": "Cu5SnGe", "space_group": "P4/mmm", "property": "orbital make-up of the electronic states", "method": {"name": "r²SCAN, with Löwdin's projections of the states", "program": "our DFT code", "known_error": "In our tests on 61 crystals, our DFT code and VASP agreed within 0.05 eV on a centre and 1 point on a share nine times in ten, but another choice of orbitals often changes a share by 10 to 60% of itself, and typically moves a centre by 0.1 eV, or by 0.3 for an early metal's d and 0.7 for a metal's p."}, "notes": ["Our DFT code projects the states on free atoms' orbitals, made orthogonal by Löwdin's method, and our own script averages over energy, so counts and shares are approximate.", "A shell's centre is the mean energy of the middle 80% of its filled states, over all its element's atoms, and its marks are the means around their 10% and 90% points. Its count includes its share of the bonds, so a formally empty shell has one too.", "Energies are from the Fermi level, and states are counted down to −12 eV, or −17 for Sn 5s, Sn 5p, Ge 4s and Ge 4p. A shell may have gaps between its marks, so its centre is a mean and needn't be a level. Weight in a distant band can pull a mark far out, and the centre too.", "Densities of states are of both spins, and are converged to about 5%, except beside narrow peaks and in dips. Those at the Fermi level are averaged over about 0.1 eV, so beside a steep edge they take in its tail.", "The rest of the states lies in shells that aren't named, such as most elements' outer s, or in no orbital, as between the atoms. Most metals' empty p shells aren't projected on, so their neighbours' counts and shares take in part of that weight.", "These states are calculated without spin–orbit coupling, which would split Sn 5p.", "The remaining notes are on the crystal's structure and ground state.", "r²SCAN puts grey tin, the reference for Sn, about 0.1 eV per atom too far below white tin, the metal (against the real difference in Mehl et al., arXiv:2010.07168). So a metal's formation energy can be about 0.1 eV too high for each Sn atom, as our fit to measured intermetallics also finds, with a wide scatter. That changes its energy above the hull only where elemental Sn is a competing phase."], "structure": {"cell": {"a": 4.029, "c": 6.191}, "sites": [["Cu", "1a", 0, 0, 0], ["Cu", "4i", 0, 0.5, 0.2835], ["Sn", "1c", 0.5, 0.5, 0], ["Ge", "1b", 0, 0, 0.5]], "relaxed_in": "r²SCAN", "starting_structure": "a calculated one from the Alexandria database"}, "values": {"filled_shells": {"Cu 3d": {"electrons_per_atom": 9.8, "centre_eV": -3.33, "lower_mark_eV": -4.6, "upper_mark_eV": -2.3}, "Sn 5s": {"electrons_per_atom": 1.5, "centre_eV": -8.14, "lower_mark_eV": -10.2, "upper_mark_eV": -1.8}, "Sn 5p": {"electrons_per_atom": 3.4, "centre_eV": -3.79, "lower_mark_eV": -6.7, "upper_mark_eV": -0.6}, "Ge 4s": {"electrons_per_atom": 1.5, "centre_eV": -9.55, "lower_mark_eV": -11.2, "upper_mark_eV": -2.9}, "Ge 4p": {"electrons_per_atom": 3.6, "centre_eV": -3.92, "lower_mark_eV": -6.4, "upper_mark_eV": -0.7}}, "states_at_the_fermi_level_per_eV_per_atom": 0.28, "mean_states_per_eV_per_atom_in_ranges_from_the_fermi_level": {"−1.5 to 0 eV": 0.39, "−0.3 to 0 eV": 0.31, "0 to 0.3 eV": 0.26, "0 to 1.5 eV": 0.22}, "shares_at_the_fermi_level_percent": {"Cu 3d": 28, "Ge 4p": 24, "Sn 5p": 24, "Sn 5s": 4, "Ge 4s": 2, "the rest": 17}, "states_at_the_fermi_level_per_eV_per_atom_of_its_element": {"Cu 3d": 0.11, "Sn 5s": 0.071, "Sn 5p": 0.47, "Ge 4s": 0.045, "Ge 4p": 0.47}}, "ground_state": {"method": "r²SCAN", "program": "our DFT code", "energy_above_hull_meV_per_atom": 81, "magnetic_order": "none"}, "notes_on_the_results": {"notes": ["Within 1.5 eV of the Fermi level the density of states, per eV and atom and averaged over about 0.1 eV, is highest (0.49) at −1.15 eV. Within 1.5 eV of the Fermi level it is lowest (0.19) at +1.45 eV."]}, "run_times": {"this_property": ["Our DFT code, r²SCAN single point with density of states (7 atoms, 486 k-points, 2,816-point k-mesh for the density of states): 30 s on 4 vCPUs (AMD EPYC)."]}}